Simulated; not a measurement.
{"formula": "Tl2HoYSe4", "space_group": "P2/m", "property": "refractive index and optical absorption", "method": {"name": "r²SCAN+rVV10 by independent particles, moved to HSE06's gap, without excitons, local fields, phonons or spin–orbit coupling", "program": "our DFT code", "known_error": "We have no test with 4f electrons held in the core, and in our tests on 54 other crystals with direct gaps over 1.2 eV, it missed the refractive index measured below the gap by 3% on average."}, "notes": ["If p, d or f levels of Tl form a band edge, spin–orbit coupling mixes them, which can brighten a weak or forbidden transition, though not one that parity forbids. The 4f electrons of Ho are held in the core, so every transition from or to them is missing, and the real crystal can absorb light below these onsets.", "The onsets share the error of HSE06's gap. In our tests on six semiconductors with 4f electrons in the core, HSE06's gap was narrower than the measured one, mostly an edge of absorption, by 0.35 eV on average and by up to 0.6.", "Coordinates of k are in the reciprocal axes of the conventional cell.", "The remaining notes are on the crystal's structure and ground state.", "Ho is calculated as trivalent, with its 4f electrons held in the core, so their moment and levels are left out. Its PAW file is pslibrary's, regenerated with an added f projector that was set by agreement with VASP.", "The gap in r²SCAN+rVV10 is typically 20 to 30% too narrow, by our tests.", "With spin–orbit coupling a gap in r²SCAN+rVV10 is usually too narrow, so it needn't be nearer the real one than the gap without.", "The ground state's values with spin–orbit coupling are our DFT code's without it, plus the changes that VASP finds in r²SCAN, since our DFT code can't add it with our PAW files that hold 4f electrons in the core."], "caution": "Some of these results are doubtful; see the notes after them.", "values": {"refractive_index_at_long_wavelengths": 2.72, "electronic_permittivity": 7.38, "refractive_index_at_589_nm": 2.96, "refractive_index_at_589_nm_by_polarisation": {"along b": 2.91, "along a": 2.91, "perpendicular to the ab plane": 3.04}, "birefringence_at_long_wavelengths": 0.103, "birefringence_at_589_nm": 0.133, "abbe_number": null, "onset_of_direct_absorption_at_1_per_μm_eV": 2.96, "onset_above_band_gap_eV": 1.26, "onset_of_direct_absorption_at_10_per_μm_eV": 3.47, "direct_absorption_at_589_nm_per_μm": 0, "efficiency_of_an_ideal_solar_cell_0.5_μm_thick_by_direct_absorption_percent": 3.0}, "structure": {"cell": {"a": 7.145, "b": 4.124, "c": 8.055, "beta": 107.19}, "sites": [["Tl", "1a", 0, 0, 0], ["Tl", "1e", 0.5, 0.5, 0], ["Ho", "1f", 0, 0.5, 0.5], ["Y", "1g", 0.5, 0, 0.5], ["Se", "2m", 0.2334, 0, 0.7051], ["Se", "2n", 0.263, 0.5, 0.2941]], "relaxed_in": "r²SCAN+rVV10", "starting_structure": "a calculated one from the Alexandria database"}, "ground_state": {"method": "r²SCAN+rVV10", "program": "our DFT code", "energy_above_hull_meV_per_atom": 0, "magnetic_order_without_4f_moments": "none"}, "notes_on_the_results": {"notes": ["Every transition is moved up by 0.33 eV, which makes the least direct gap 1.84 eV, as in HSE06. The band gap in HSE06 is 1.70 eV, and without phonons nothing is absorbed between the two.", "The transition across r²SCAN+rVV10's least direct gap, at the zone-boundary point k = (0, 0, 0.5), is forbidden or nearly so: its Kane energy 2|p|²/m is under 0.01 eV. The first transition at that point whose mean Kane energy is 1 eV or more lies 1.11 eV higher.", "Direct absorption that is under 1 per μm, but can still matter in a thick piece, begins at the least direct gap of 1.84 eV.", "The polarisations' onsets lie close together: their spread, from where one reaches 1 per μm to where all do, is 0.06 eV.", "Up to 9 eV, the mean ε₂, smoothed by 0.1 eV, has peaks of 15 at 4.0 eV, 16 at 4.6 eV and 3.5 at 8.1 eV.", "The mean index rises by 0.2210 from 656 to 486 nm, for an Abbe number of 8.9, which doesn't count, since the crystal absorbs at or near those wavelengths.", "Sunlight (AM1.5G) offers 22.4 mA/cm² above the band gap of 1.70 eV, of which a film 500 nm thick on a mirror, with no reflection at its front, absorbs 2.4 by direct transitions. With only the radiative loss of a perfect absorber with that gap, a film's efficiency would be 3.0%.", "Spin–orbit coupling, which is left out, narrows the least direct gap by an estimated 0.05 eV, and may move the onsets by as much.", "The remaining notes are on the crystal's structure and ground state.", "The ground state's band edges weren't searched for again with spin–orbit coupling, so its gap with that may be too wide."]}, "run_times": {"this_property": ["Our DFT code, HSE06 single point with band energies (8 atoms, 72 k-points, bands at 4 k-points): 3.0 min on 16 vCPUs (Intel Xeon).", "Our DFT code, r²SCAN+rVV10 single point with independent-particle optics (8 atoms, 72 k-points, 36-point k-mesh for the optics, 107 bands, k·p interpolation between the k-points): 1.8 min on 4 vCPUs (Intel Xeon).", "Our DFT code, r²SCAN+rVV10 single point with independent-particle optics (8 atoms, 72 k-points, 1 k-point for the optics, 26 empty bands): 48 s on 4 vCPUs (Intel Xeon).", "Together these used 58 vCPU-minutes."]}}